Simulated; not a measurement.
{"formula": "Cs2ThCl6", "space_group": "P-3m1", "property": "phonon spectrum", "method": {"name": "harmonic phonons by finite displacements in r²SCAN+rVV10", "program": "The DFT code for the forces and phonopy 4.13 for the interpolation, with our own scripts for the force constants and sums", "known_error": "In our tests of r²SCAN on insulators without moments, the highest optical frequency at Γ, without any longitudinal shift, was typically 1.3% from the measured one (91 crystals) and the entropy at 298 K 1.2% (62), with nine in ten within about 6 and 4%, but one soft polar mode was 30% too low."}, "notes": ["The force constants are from frozen waves at 6 distinct wavevectors, on a superlattice that is at least 15 Å across.", "The LO–TO splitting is from Born charges and ε∞ found by perturbation theory with r²SCAN.", "The sums over the modes are given whether or not the crystal survives to each temperature, and leave out anharmonicity and thermal expansion.", "An instability between the calculated wavevectors could be missed, as could a weak one to a uniform strain.", "The Debye temperature is that of a Debye spectrum with the same mean frequency, and can lie far from the usual one, which rests on the sound waves.", "The dispersion's lines are in the reciprocal axes of the conventional cell, and run from Γ up to the wave that doubles the primitive cell. A point with * is interpolated, which is least sure for the lowest branches, and can make a real mode imaginary. At ζ = 0 the longitudinal modes have their shift for that direction.", "The vibrations are calculated without spin–orbit coupling, which can shift them with such heavy atoms.", "The remaining notes are on the crystal's structure and ground state.", "A real form can lie above another if it is made at high pressure or temperature. DFT can also misrank two forms, as r²SCAN puts rutile above anatase, and hcp Co above bcc.", "The gap of a halide in r²SCAN+rVV10 is typically 25 to 35% too narrow, by our tests."], "caution": "The crystal's structure or ground state is in some doubt; see the notes after the results.", "values": {"has_imaginary_modes": false, "highest_frequency_cm-1": 306, "optical_frequencies_at_gamma_cm-1": [29, 50, 50, 51, 58, 59, 59, 61, 61, 88, 91, 97, 97, 105, 105, 117, 117, 132, 243, 243, 260, 260, 267, 306], "frequencies_at_zone_boundary_cm-1": {"M": [28, 31, 40, 43, 46, 51, 52, 58, 59, 60, 72, 76, 82, 83, 99, 100, 105, 110, 119, 119, 128, 242, 247, 261, 262, 298, 303], "A": [31, 31, 46, 46, 46, 53, 54, 54, 55, 55, 58, 60, 75, 75, 78, 110, 110, 115, 122, 126, 126, 247, 247, 255, 255, 293, 306], "L": [36, 37, 43, 46, 46, 51, 56, 58, 59, 61, 65, 75, 76, 76, 92, 101, 110, 111, 115, 124, 129, 247, 254, 260, 266, 277, 301]}, "dispersion_cm-1": {"(ζ, 0, 0)": {"ζ = 0": [0, 0, 0, 29, 50, 50, 51, 58, 59, 61, 61, 72, 88, 91, 97, 98, 105, 117, 117, 118, 132, 243, 243, 260, 267, 297, 306], "ζ = 1/4*": [18, 19, 34, 39, 48, 48, 50, 53, 60, 64, 67, 70, 88, 92, 93, 98, 105, 114, 118, 119, 130, 243, 245, 261, 265, 296, 306], "ζ = 1/2": [28, 31, 40, 43, 46, 51, 52, 58, 59, 60, 72, 76, 82, 83, 99, 100, 105, 110, 119, 119, 128, 242, 247, 261, 262, 298, 303]}, "(ζ, ζ, 0)": {"ζ = 0": [0, 0, 0, 29, 50, 50, 51, 58, 59, 61, 61, 72, 88, 91, 97, 98, 105, 117, 117, 118, 132, 243, 243, 260, 267, 297, 306], "ζ = 1/3*": [33, 40, 40, 41, 45, 45, 56, 59, 59, 60, 73, 73, 80, 93, 93, 102, 105, 105, 120, 120, 127, 246, 246, 247, 286, 286, 301], "ζ = 1/2": [28, 31, 40, 43, 46, 51, 52, 58, 59, 60, 72, 76, 82, 83, 99, 100, 105, 110, 119, 119, 128, 242, 247, 261, 262, 298, 303]}, "(0, 0, ζ)": {"ζ = 0": [0, 0, 0, 29, 50, 50, 51, 59, 59, 61, 61, 61, 88, 97, 97, 105, 105, 113, 117, 117, 132, 243, 243, 260, 260, 298, 306], "ζ = 1/4": [20, 20, 34, 41, 49, 49, 50, 53, 53, 61, 61, 63, 84, 87, 87, 107, 107, 113, 122, 122, 128, 244, 244, 258, 258, 295, 306], "ζ = 1/2": [31, 31, 46, 46, 46, 53, 54, 54, 55, 55, 58, 60, 75, 75, 78, 110, 110, 115, 122, 126, 126, 247, 247, 255, 255, 293, 306]}}, "density_of_states": {"bin_width_cm-1": 20, "percent_of_modes": [1, 7, 25, 14, 11, 12, 8, 0, 0, 0, 0, 0, 11, 4, 3, 4]}, "mean_frequency_cm-1": 117, "mean_frequency_by_element_cm-1": {"Cs": 50, "Th": 102, "Cl": 142}, "debye_temperature_of_the_mean_frequency_K": 225, "widest_gap_cm-1": 110, "branch_groups": [{"branches": 21, "range_cm-1": [0, 132], "kinetic_energy_percent": {"Cl": 60, "Cs": 29, "Th": 11}}, {"branches": 6, "range_cm-1": [242, 306], "kinetic_energy_percent": {"Cl": 89, "Th": 11}}], "zero_point_energy_meV_per_atom": 21.8, "vibrational_free_energy_meV_per_atom": {"50 K": 20, "100 K": 11, "200 K": -19, "298 K": -62, "600 K": -235, "1000 K": -524}, "vibrational_entropy_J_per_K_mol_atoms": {"50 K": 10.2, "100 K": 21.7, "200 K": 36.5, "298 K": 45.9, "600 K": 63.0, "1000 K": 75.6}, "isochoric_heat_capacity_J_per_K_mol_atoms": {"50 K": 13.5, "100 K": 19.3, "200 K": 23.0, "298 K": 24.0, "600 K": 24.7, "1000 K": 24.9}, "isochoric_specific_heat_at_298_K_J_per_g_K": 0.304, "mean_on_site_force_constant_N_per_m": {"Cs": 21, "Th": 252, "Cl": 58}, "rms_displacement_along_one_axis_at_298_K_Å": {"Cs": 0.169, "Th": 0.129, "Cl": 0.182}, "rms_displacement_along_one_axis_at_0_K_Å": {"Cs": 0.052, "Th": 0.037, "Cl": 0.07}, "rms_displacement_by_axis_at_298_K_Å": {"Cs": {"c": 0.165, "perpendicular to c": 0.172}, "Th": {"c": 0.142, "perpendicular to c": 0.122}, "Cl": {"c": 0.177, "perpendicular to c": 0.185}}}, "structure": {"cell": {"a": 7.541, "c": 5.972}, "sites": [["Cs", "2d", "1/3", "2/3", 0.2624], ["Th", "1a", 0, 0, 0], ["Cl", "6i", 0.1718, 0.8282, 0.754]], "relaxed_in": "r²SCAN+rVV10", "starting_structure": "a measured one from the Crystallography Open Database"}, "ground_state": {"method": "r²SCAN+rVV10", "program": "dft", "energy_above_hull_meV_per_atom": 14, "magnetic_order": "none"}, "notes_on_the_results": {"notes": ["The optical frequencies at Γ are without the shift of the longitudinal modes, which takes none above the highest.", "The zone's boundary is listed only where a wave doubles the cell. The softest mode there has 40% of its kinetic energy on Th, 34% on Cs and 27% on Cl, and moves the atoms mostly perpendicular to c.", "The remaining notes are on the crystal's structure and ground state.", "The crystal lies 14 meV per atom above another structure of this formula, one from our own calculations in space group C2/c."]}, "run_times": {"this_property": ["r²SCAN+rVV10 single point, 9 runs (9 atoms, 48 k-points): 11 to 25 s each on 4 vCPUs (AMD EPYC), summing to 3.1 min.", "r²SCAN+rVV10 single point, 34 runs: from 8 s (18 atoms, 24 k-points) to 25 s (36 atoms, 12 k-points) on 16 vCPUs (AMD EPYC), summing to 8.6 min.", "r²SCAN DFPT permittivity and Born charges with their ground state (9 atoms, 36 k-points, further k-points of its own for the field's response): 19 s on 4 vCPUs (AMD EPYC).", "phonopy, phonon spectrum and thermal properties from given force constants (9 atoms): 3 s on 4 vCPUs (AMD EPYC).", "phonopy, phonon density of states from given force constants (9 atoms): 2 s on 4 vCPUs (AMD EPYC).", "phonopy, phonon dispersion from given force constants (9 atoms): 2 s on 4 vCPUs (AMD EPYC).", "Together these used 2.5 vCPU-hours."]}}